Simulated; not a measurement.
{"property": "formation energy and charge levels of a defect in a 2D semiconductor or insulator", "host": "monolayer WS₂ (2H)", "formula": "WS2", "defect": "an interstitial of C inside the layer", "symbol": "C_i", "series": ["Interstitials in monolayer WS₂, with what is put in changing", "Monolayers with C as an interstitial, with the host changing", "C_i in monolayer WS₂, with the biaxial strain changing"], "method": "Plane-wave PAW DFT in our DFT code, on a free-standing monolayer that repeats only in its plane, with no symmetry and no vibrations. r²SCAN+rVV10 made 108 rough relaxations in a cell of 48 sites at one k-point, from different sites, remade bonds, random moves and net spins, and from the lowest neutral shapes among 120 relaxations in the learned potential PET-MAD and in another. r²SCAN+rVV10 relaxed the lowest few at each charge in the main cell of 108 sites at Γ, and HSE06, which has no dispersion here, relaxed the lowest few of those, and each charge's shape at the next. r²SCAN+rVV10 also tried HSE06's lowest. rev-vdW-DF2 relaxed only r²SCAN+rVV10's lowest, or failing that HSE06's. Each of these three functionals has its own lattice, which is held. Forces were brought under 0.025 eV/Å. The charges from −2 to +2 were tried. The screened hybrid is a single point on HSE06's structure. It is r²SCAN with a share of exact exchange that follows the sheet's calculated screening, from 7% at short range to 100% at long range. Spin–orbit coupling is only in the values that name it, which are single points with any moment along the normal. Each listed charge's lowest state in the main cell was tested by our DFT code's search for lower electronic states. A charged cell is corrected to a lone defect by our own form of the dielectric-slab correction (after Komsa and others, Phys. Rev. X 4, 031044), with r²SCAN+rVV10's static polarisabilities and the far atoms' potentials.", "lab_check_and_known_error": "This kind missed its lab check for levels, sites and ionisation energies, and passed it for the type of doping. The levels were measured by tunnelling in Mo and W dichalcogenides on substrates, while these sheets are free, and are themselves uncertain by 0.1 to 0.35 eV. With spin–orbit shifts added, HSE06's one-electron levels missed 21 measured depths by 0.30 eV on average (14% of the gap, against a mark of 10%), mostly by being shallower, and ordered 87% of clearly different pairs rightly. Its charge transition levels missed 12 by 0.29 eV (15%), the screened hybrid's by 0.27 (14%), and both ordered only 55% rightly. HSE06 had the measured type of doping in 24 of 26 cases, and the site, shape or spin in 10 of 14, some of them measured on thicker crystals, and two hosts' ionisation energies missed by 3% on average. Before doubtful measurements were set aside those were 25 of 29, 10 of 15 and, for three hosts, 6%. No formation energy was checked against a measurement. In r²SCAN+rVV10, and mostly in Mo and W dichalcogenides, a cell about twice as large moved formation energies and levels by 0.02 eV on average (under 1% of the mean energy or gap), though a shallow carrier's can move by 0.2. In that functional VASP repeated 49 formation energies to 0.02 eV on average (0.7% of their mean size), and 99 levels to under 0.01 eV (0.3% of the gap). In 59 cases from across this kind, a search with three times the starts found an HSE06 state that was over 0.1 eV lower (4% of a typical gap) at 10 of 195 charges, by up to 0.85 eV, though at none in a Mo or W dichalcogenide.", "definitions": "A defect counts as named while its guests stay near their sites and no other atom leaves its own by most of a bond. Other defects of the same atoms, such as swaps, weren't searched in full. Charge transition levels are thermodynamic, between the lowest shapes and spins found at each charge, and include the weakly screened energy of charging a sheet in vacuum. Of the band gaps, only the screened hybrid's and G₀W₀'s have that energy too, so a level just beyond another method's edge (a negative depth) can be inside a free sheet's gap. The screened hybrid's depths can be a few tenths of an eV too large, as its gap is mostly wider than G₀W₀'s and lacks spin–orbit coupling. A substrate or a dielectric would narrow the gap, and make donors and acceptors shallower. A carrier spreads over the cell if its mean weight on the outer half of the atoms is over 60% of that on all. A charge that is only such a carrier isn't counted, and a method that doesn't hold a charge has no value for its levels. A defect that is positive at mid-gap acts as a donor, and one that is negative as an acceptor, while a neutral one may still be a deep trap. There two charges are given where a level lies within 0.1 eV, and a neutral defect's spread carrier counts as given up. The screening length is 2π times the in-plane polarisability. One-electron levels are Kohn–Sham eigenvalues above that method's valence band, aligned by the far atoms with no charge correction. They're among the ten bands on either side of the last filled one, less those that spread over the cell. Without spin or spin–orbit coupling each holds two electrons. HSE06's solid reservoirs have r²SCAN+rVV10's cells, which are scaled to its own minimum unless they hold layers, chains or molecules. In a limit that is rich in one of the host's elements, the monolayer sets the other's, and no further compound is considered. A method in which the monolayer is unstable against its elements has no such limits. Heights count from the bent sheet, and nearest atoms are in Å from the defect's middle, with z along the normal. Moments are Hirshfeld's. A small v is a vacancy.", "notes": ["In HSE06 and r²SCAN+rVV10 neutral C_i is metastable, since the same atoms are lower as another defect, which is described at the end. No barrier between them was calculated, and no other neutral value is of that form.", "C_i(-2) fits the model of its charge poorly, so its correction is less sure.", "At the charge -1 the atoms ended in HSE06 as another defect than when neutral, or didn't settle, so the levels and the stable charges leave it out.", "This interstitial is highly metastable, and pushes one of the host's atoms off its site at only some charges. Each form is the lowest that stayed inside the sheet, so its levels and its stable and mid-gap charges may join different centres, and depend on which forms count."], "host_values": {"lattice_constants_Å": {"HSE06": [3.159], "r²SCAN+rVV10": [3.17], "rev-vdW-DF2": [3.173]}, "bonds_in_HSE06_Å": {"W–S": [2.4]}, "band_gap_eV": {"HSE06": 2.36, "screened hybrid": 2.93, "r²SCAN+rVV10": 1.97, "rev-vdW-DF2": 1.86, "r²SCAN+rVV10 with spin–orbit coupling": 1.71, "G₀W₀ from r²SCAN, on HSE06's structure": 2.7}, "valence_band_from_the_vacuum_eV": {"HSE06": -6.11, "screened hybrid": -6.43, "r²SCAN+rVV10": -5.95, "rev-vdW-DF2": -5.93, "r²SCAN+rVV10 with spin–orbit coupling": -5.72}, "static_screening_length_in_r²SCAN+rVV10_Å": 37.7, "formation_energy_eV_per_formula_unit": {"HSE06": -2.74, "r²SCAN+rVV10": -2.55, "rev-vdW-DF2": -2.49}}, "formation_energy_when_neutral_eV": {"caution": "Some of these results are doubtful; see the notes after them.", "from graphite": {"HSE06": 5.19, "r²SCAN+rVV10": 5.04, "rev-vdW-DF2": 4.77}, "notes_on_the_results": {"caution": ["At the charge 0 the same atoms were 1.7 eV lower as another defect, in HSE06, which isn't counted."]}}, "energy_released_as_the_free_neutral_atom_joins_the_sheet_eV": {"HSE06": 2.5, "r²SCAN+rVV10": 2.67, "rev-vdW-DF2": 3.04}, "agreement_of_the_methods": "HSE06, r²SCAN+rVV10 and rev-vdW-DF2 agree on the sign of the formation energy from the elements, and span 0.42 eV, or 8% of the largest. From the vacuum, the 4 functionals' (+2/+1) levels span 0.08 eV, or 3% of HSE06's gap. From the vacuum, the 4 functionals' (+1/0) levels span 0.05 eV, or 2% of HSE06's gap. From the vacuum, the 4 functionals' (0/-2) levels span 0.15 eV, or 6% of HSE06's gap. From the vacuum, the 4 functionals' (+2/0) levels span 0.06 eV, or 3% of HSE06's gap.", "states": [{"charge": 2, "method": "HSE06", "net_spin_μB": 0, "structure": "One C lies 1.07 Å from the sheet's middle plane, with 1 S at 1.59 Å and 3 W at 1.91 and 2.26 (×2) Å. Of the host's atoms, these have drawn apart: S–W from 2.40 to 3.50 Å.", "Bader_charges_e": ["C -1.24"], "charge_correction_eV": 3.19, "nearest_atoms": ["C 0.00 0.00 -1.12", "S 0.00 1.08 -2.29", "W 0.00 -1.47 0.10", "W -1.51 1.41 -0.21", "W 1.51 1.41 -0.21", "S 0.00 0.55 1.50", "S 1.57 -2.34 -1.52", "S -1.57 -2.34 -1.52", "S 3.17 0.42 -1.65", "S -3.17 0.42 -1.65", "W 3.17 -1.38 -0.04", "W -3.17 -1.38 -0.04"], "next_states_found": [{"higher_by_eV": {"HSE06": 0.74}, "net_spin_μB": 0, "structure": "One C lies in the sheet's middle plane, in a hollow, with 2 S at 1.91 Å and 3 W at 1.94 (×2) and 2.36 Å."}]}, {"charge": 1, "method": "HSE06", "net_spin_μB": 1, "structure": "One C lies in the sheet's middle plane, in a hollow, with 3 W at 1.97 (×2) and 2.17 Å and 2 S at 2.10 Å.", "largest_moments_μB": ["W 0.17", "W 0.17", "W 0.16", "C 0.12", "S 0.05", "S 0.05"], "Bader_charges_e": ["C -0.75"], "charge_correction_eV": 0.8, "nearest_atoms": ["C 0.00 0.00 0.00", "W 1.84 -0.70 0.00", "W -1.84 -0.70 0.00", "S 0.00 -1.46 -1.52", "S 0.00 -1.46 1.52", "W 0.00 2.17 0.00", "S 1.67 1.23 -1.57", "S -1.67 1.23 -1.57", "S 1.67 1.23 1.57", "S -1.67 1.23 1.57", "W 0.00 -3.32 0.00"]}, {"charge": 0, "method": "HSE06", "net_spin_μB": 0, "structure": "One C lies in the sheet's middle plane, in a hollow, with 3 W at 2.02 Å.", "Bader_charges_e": ["C -0.74"], "nearest_atoms": ["C 0.00 0.00 0.00", "W 1.75 -1.01 0.00", "W 0.00 2.02 0.00", "W -1.75 -1.01 0.00", "S 0.00 -1.88 1.55", "S 0.00 -1.88 -1.55", "S 1.62 0.94 1.55", "S 1.62 0.94 -1.55", "S -1.63 0.94 1.55", "S -1.63 0.94 -1.55", "W 3.19 1.84 0.00", "W 0.00 -3.69 0.00", "W -3.19 1.84 0.00"]}, {"charge": -2, "method": "HSE06", "net_spin_μB": 0, "structure": "One S lies 0.81 Å outwards and 0.61 Å sideways from a site of S, with 1 C at 1.72 Å and 1 W at 2.57 Å. From it, that site's other neighbours are 2 W at 3.29 Å. One C lies 0.13 Å inwards and 0.82 Å sideways from a site of S, with 2 S at 1.72 and 1.82 Å and 2 W at 2.13 and 2.16 Å. Of the host's atoms, these have drawn apart: S–W from 2.40 to 3.19 Å.", "Bader_charges_e": ["S -0.25", "C -0.80"], "charge_correction_eV": 3.16, "nearest_atoms": ["S -0.01 -0.71 -2.44", "C 0.01 0.71 -1.48", "S 1.00 2.20 -1.84", "W 1.52 0.87 0.01", "W -1.64 0.92 -0.09", "W -0.07 -1.98 -0.21", "S -1.76 2.74 -1.59", "S 1.58 -2.94 -1.63", "S -1.69 -2.93 -1.67", "S -0.09 -0.16 1.39", "S -3.20 -0.06 -1.63", "W -0.08 3.50 -0.04", "S 3.08 -0.09 -1.54"]}], "lowest_neutral_shapes_of_the_search": [{"method": "r²SCAN+rVV10, roughly, in the small cell", "above_the_lowest_eV": 0.0, "net_spin_μB": 0, "structure": "One C lies in the sheet's middle plane, in a hollow, with 3 W at 2.02 Å."}, {"method": "r²SCAN+rVV10, roughly, in the small cell", "above_the_lowest_eV": 1.34, "net_spin_μB": 0, "structure": "One C lies 1.19 Å from the sheet's middle plane, in a hollow, with 2 S at 1.75 Å and 3 W at 2.00, 2.66 and 2.71 Å. Of the host's atoms, these have drawn apart: S–W from 2.41 to 3.14 Å and S–W from 2.41 to 3.18 Å."}], "the_same_neutral_atoms_as_another_defect": {"lower_by_eV": {"HSE06": 1.7, "r²SCAN+rVV10": 1.66}, "method": "HSE06", "net_spin_μB": 0, "structure": "One S lies 1.00 Å outwards and 0.63 Å sideways from a site of S, with 1 C at 1.66 Å and 1 W at 2.68 Å. From it, that site's other neighbours are 2 W at 3.42 Å. One C lies 0.42 Å inwards and 0.21 Å sideways from a site of S, with 1 S at 1.66 Å and 3 W at 2.09 (×2) and 2.22 Å."}, "run_times": ["r²SCAN+rVV10 single point in our DFT code (48 atoms): 13 s on 4 vCPUs (AMD EPYC).", "r²SCAN+rVV10 rough relaxations of the search, up to eight in turn, in our DFT code, 21 runs (49 atoms): 46 to 1,130 s each on 4 vCPUs (AMD EPYC, Intel Xeon).", "relaxations with a learned potential, and not DFT (49 atoms): 7 s on one shared H100.", "relaxations with the learned potential PET-MAD, and not DFT (49 atoms): 113 s on 16 vCPUs (Intel Xeon).", "r²SCAN+rVV10 single point in our DFT code, 6 runs (108 to 109 atoms): 21 to 60 s each on 16 vCPUs (AMD EPYC).", "r²SCAN+rVV10 relaxation in our DFT code, 12 runs (109 atoms): 48 to 249 s each on 16 vCPUs (AMD EPYC, Intel Xeon).", "HSE06 single point in our DFT code (108 atoms): 15 s on one H200.", "HSE06 relaxation in our DFT code, 3 runs (109 atoms): 160 to 847 s each on 16 vCPUs (AMD EPYC, Intel Xeon).", "HSE06 relaxation in our DFT code, 5 runs (109 atoms): 14 to 18 s each on one H200.", "HSE06 relaxation in our DFT code, 4 runs (109 atoms): 14 to 24 s each on one H100.", "r²SCAN+rVV10 search for a lower electronic state in our DFT code, 5 runs (109 atoms): 106 to 723 s each on 16 vCPUs (AMD EPYC, Intel Xeon).", "HSE06 search for a lower electronic state in our DFT code, 3 runs (109 atoms): 34 to 42 s each on one H200.", "HSE06 search for a lower electronic state in our DFT code, 3 runs (109 atoms): 41 to 55 s each on one H100.", "screened hybrid single point in our DFT code (108 atoms): 20 s on one H200.", "screened hybrid single point with a search for a lower electronic state in our DFT code (109 atoms): 1,441 s on 32 vCPUs (Intel Xeon).", "rev-vdW-DF2 single point in our DFT code (108 atoms): 19 s on 16 vCPUs (AMD EPYC).", "rev-vdW-DF2 relaxation with a search for a lower electronic state in our DFT code, 5 runs (109 atoms): 30 to 176 s each on 16 vCPUs (AMD EPYC, Intel Xeon).", "r²SCAN+rVV10 spin–orbit single point in our DFT code (108 atoms): 9 s on one H200.", "r²SCAN+rVV10 spin–orbit single point with a search for a lower electronic state in our DFT code (109 atoms): 198 s on 32 vCPUs (Intel Xeon).", "screened hybrid single point with a search for a lower electronic state in our DFT code, 2 runs (109 atoms): 36 to 75 s each on one H200.", "r²SCAN+rVV10 spin–orbit single point with a search for a lower electronic state in our DFT code (109 atoms): 31 s on one H200.", "r²SCAN+rVV10 spin–orbit single point with a search for a lower electronic state in our DFT code, 2 runs (109 atoms): 18 to 19 s each on one H100.", "screened hybrid single point with a search for a lower electronic state in our DFT code, 2 runs (109 atoms): 39 to 116 s each on one H100."]}